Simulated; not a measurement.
{"formula": "LiCmPo2", "space_group": "R-3m", "property": "band gap", "method": {"name": "HSE06, without phonons or spin–orbit coupling", "program": "dft", "known_error": "We have no test on such magnets, and in our tests on four magnetic dioxides of actinides HSE06 missed the measured gap by 0.3 eV on average."}, "notes": ["Whether the gap is direct is judged in the zone of the magnetic cell, which is twice as large as the crystal's primitive cell and folds its bands.", "Spin–orbit coupling, which is left out, may narrow or close this gap.", "In our tests on 27 insulators with polonium, it took 0.7 eV off the gap in the median, and up to 1.5.", "HSE06 with spin–orbit coupling isn't set up here for magnets.", "The remaining notes are on the crystal's structure and ground state.", "Nearly all the compounds of Cm and Po from which the hull is built are copies of like elements' compounds, so a missing competing phase is likelier than usual.", "The ground state's two gaps alone don't show whether spin–orbit coupling has inverted the bands.", "r²SCAN+rVV10 can choose the wrong magnetic order, or give one to a crystal that really has none."], "structure": {"cell": {"a": 4.491, "c": 21.646}, "sites": [["Li", "3a", 0, 0, 0], ["Cm", "3b", 0, 0, 0.5], ["Po", "6c", 0, 0, 0.254]], "relaxed_in": "r²SCAN+rVV10", "starting_structure": "a guess, made by putting other elements into another crystal's structure, with its cell estimated from like compounds, by learned potentials and a fit to DFT's volumes"}, "values": {"band_gap_eV": 1.29, "gap_type": "indirect", "least_direct_gap_eV": 1.61, "band_gap_with_spin_orbit_eV": null}, "ground_state": {"method": "r²SCAN+rVV10", "program": "dft", "energy_above_hull_meV_per_atom": 0, "band_gap_eV": 1.14, "band_gap_with_spin_orbit_eV": 0.43, "magnetic_order": "antiferromagnetic"}, "run_times": {"this_property": ["HSE06 single point with band energies (8 atoms, 36 k-points, bands at 5 k-points, spin-polarised): 5.2 min on 16 vCPUs (AMD EPYC).", "PBEsol+U single point (8 atoms, 12 k-points, spin-polarised): 9 s on 4 vCPUs (Intel Xeon).", "HSE06 single point (8 atoms, 36 k-points, spin-polarised): 2.0 min on 16 vCPUs (Intel Xeon).", "Together these used 2.0 vCPU-hours."]}}